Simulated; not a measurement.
{"material": "amorphous Ti₆₀Bi₄₀ oxide", "nominal_atomic_percent": {"Bi": 14.29, "O": 64.29, "Ti": 21.43}, "how_its_cells_were_made": "The learned potential PET-MAD-S 1.6 cooled 6 melts of about 98 atoms (starting temperature 3300 to 4000 K) at 73 to 87 K/ps, with its pressure corrected to DFT's, to 45% of their starting temperature, and then to 300 K in a few ps. VASP, in r²SCAN+rVV10 without spin, then relaxed each glass's atoms and volume at 0 K. Springs kept the hot anions from pairing. So fast a quench leaves more disorder than a real glass has, and the composition may really crystallise or unmix.", "cell": "Number 1 of 6. One cell's values scatter about the glass's.", "atoms_in_the_cell": {"Bi": 14, "O": 63, "Ti": 21}, "structure": {"method": "A learned potential's quench, last relaxed in r²SCAN+rVV10 by our DFT code.", "cubic_cell_side_angstrom": 11.091, "positions_angstrom": {"Bi": [[8.13, 10.8, 0.84], [5.22, 8.89, 7.96], [10.6, 4.98, 2.13], [10.61, 1.09, 3.09], [10.18, 2.69, 6.89], [7.33, 2.9, 9.31], [8.22, 7.05, 6.53], [10.63, 1.73, 10.86], [7.66, 0.14, 7.19], [2.37, 7.08, 8.72], [2.04, 9.94, 5.86], [2.14, 3.71, 10.81], [2.56, 4.18, 3.85], [5.89, 3.82, 1.29]], "O": [[6.84, 5.19, 5.42], [2.82, 2.74, 8.83], [10.36, 2.83, 1.92], [5.73, 10.9, 4.08], [1.23, 4.78, 8.82], [8.68, 1.13, 10.3], [10.96, 4.7, 11.03], [1.36, 3.84, 6.26], [6.18, 4.38, 7.85], [7.07, 8.23, 11.03], [1.63, 1.5, 2.22], [4.5, 7.46, 9.34], [8.6, 6.75, 3.9], [7.36, 3.88, 3.19], [8.0, 2.26, 7.39], [6.97, 6.0, 1.72], [5.68, 6.98, 3.72], [5.06, 7.45, 6.46], [3.77, 5.39, 8.12], [2.42, 9.19, 10.4], [0.69, 9.13, 8.16], [10.33, 7.26, 5.73], [9.39, 9.34, 10.29], [8.83, 8.67, 8.0], [10.29, 0.17, 1.22], [2.24, 0.52, 7.53], [6.36, 1.09, 0.47], [3.11, 9.06, 7.73], [5.89, 4.99, 10.46], [3.17, 8.5, 4.67], [0.44, 0.03, 9.65], [4.12, 2.67, 0.28], [7.42, 8.92, 5.6], [1.7, 4.78, 1.84], [9.17, 9.62, 3.52], [2.03, 7.63, 1.39], [10.1, 4.93, 7.11], [4.47, 7.74, 1.19], [4.35, 4.86, 2.24], [8.22, 1.14, 2.76], [2.98, 0.35, 4.56], [6.14, 2.5, 5.17], [2.36, 9.78, 2.48], [0.59, 9.12, 4.34], [6.83, 9.13, 2.51], [4.27, 1.93, 3.19], [6.92, 7.04, 8.56], [3.96, 10.92, 1.01], [9.76, 0.11, 7.49], [9.78, 3.29, 9.12], [3.71, 0.13, 9.47], [0.03, 7.32, 2.79], [7.99, 0.47, 5.18], [9.43, 6.43, 9.62], [4.84, 0.3, 6.65], [9.38, 2.8, 4.83], [2.78, 6.42, 3.53], [1.79, 6.51, 6.59], [4.17, 5.06, 5.3], [3.1, 5.58, 10.83], [0.46, 5.0, 4.23], [5.58, 1.63, 9.02], [4.02, 2.85, 6.65]], "Ti": [[5.58, 4.06, 6.12], [2.01, 10.4, 8.99], [7.16, 5.74, 3.63], [0.35, 5.65, 5.96], [10.26, 9.91, 8.71], [4.77, 1.08, 10.82], [6.32, 7.72, 1.53], [1.77, 8.12, 3.25], [3.08, 0.61, 2.63], [4.8, 1.05, 4.84], [4.29, 6.97, 4.89], [3.93, 1.33, 7.91], [3.18, 6.14, 1.47], [2.67, 4.01, 7.52], [10.52, 4.95, 9.3], [3.19, 9.15, 0.9], [7.44, 9.97, 4.15], [7.82, 2.28, 4.13], [5.49, 5.82, 8.98], [10.08, 8.1, 4.03], [8.36, 7.87, 9.69]]}}, "density": {"method": "The volume that VASP's r²SCAN+rVV10 gave after the learned potential's quench.", "known_error": "It was 4% from the measured density (root mean square) in 45 oxide glasses and dense films.", "g_per_cm3": 6.01}, "thermal_conductivity": {"method": "Calculated by the harmonic theory of Allen and Feldman, in r²SCAN+rVV10 without spin, by our plane-wave PAW DFT code. That relaxed the cell's atoms again at its volume, to 0.003 eV/Å, and found its force constants by perturbation theory, at 500 eV and Γ. They were interpolated to 4×4×4 wavevectors, with the long-ranged forces of the Born charges. A mode's diffusivity sums its couplings to the others by the heat flux, and we gave that sum's delta function a Gaussian's standard deviation of 1.1 meV, which is four spacings of the lower half of the modes. The modes have Bose–Einstein statistics, and the structure is frozen at every temperature. Anharmonicity, the long free paths of sound waves, any electrons' heat and a film's interfaces are left out.", "known_error": "It usually reads low, and it failed its check on films. For about 55 bulk oxide glasses at room temperature, it gave a median 0.8 of the measured value, and 0.65 to 1.1 for eight in ten. About a quarter of those were measured as diffusivities, which we multiplied by our own heat capacities. For 19 oxide and nitride films the median was 0.8 too, but that range was 0.5 to 1.6, and it predicted the changes between one laboratory's films no better than assuming none. In–Zn and In–Ga–Zn oxides read 0.45 to 0.75, and no oxide of Hf or Zr could be checked. Other temperatures are nearly unchecked, and the cold values can be much lower still, as Si₃N₄'s was at 100 K.", "at_300_k_w_per_m_k": 0.806, "along_x_y_and_z_at_300_k_w_per_m_k": [0.869, 0.755, 0.794], "by_temperature_w_per_m_k": {"100 K": 0.379, "150 K": 0.541, "200 K": 0.66, "250 K": 0.745, "300 K": 0.806, "400 K": 0.883, "500 K": 0.925, "600 K": 0.951}}, "dielectric_response": {"method": "Perturbation theory in r²SCAN+rVV10 by our DFT code, on a shifted 2×2×2 mesh, with the ions' part from the harmonic modes at Γ. One soft mode can dominate that part in a cell.", "known_error": "These weren't themselves checked against measurements. In 356 oxide cells both constants were a median 2% above those of a method in VASP, whose static constant erred by about 25% against measured oxides. That one was 1.6 to 1.8 times too high for five of nine films with much La or Zr, and only 0.4 to 0.6 of the four highest measured constants, those of Nb₂O₅, SrTa₂O₆, LaLuO₃ and a bismuth borate.", "electronic_dielectric_constant": 5.25, "static_dielectric_constant": 28.2, "mean_born_charges_e": {"Bi": 4.46, "O": -2.66, "Ti": 5.0}}, "run_times": ["r²SCAN+rVV10 relaxation, perturbation theory with a field and Allen–Feldman sums in our DFT code (98 atoms): 698 s on 16 vCPUs (AMD EPYC)."]}